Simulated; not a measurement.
{"property": "adsorption energy", "adsorbate": "O", "adsorbate_name": "oxygen atom", "adsorbate_formula": "O", "surface": "Ru(0001), with a full layer of H in fcc hollows", "series": ["Adsorption of single atoms on Ru(0001), with a full layer of H in fcc hollows, changing the element", "Adsorption of O on Ru(0001), changing how the surface is ended"], "definition": "The energy of the slab with one adsorbate, less those of the relaxed clean slab and the free adsorbate, so that a negative one means binding. It has no zero-point, thermal or spin–orbit term.", "method": "Plane-wave PAW DFT, with a dipole correction and Gaussian smearing of 0.2 eV, extrapolated to none. r²SCAN+rVV10 relaxed the slabs at a cutoff of 570 eV with a shifted 2×2 mesh, and their energies are single points with a shifted 3×3 mesh. rev-vdW-DF2, vdW-DF2 and RPBE each relaxed the lowest structure and its references again, with no search of its own (so a looser form may be lower in it) and with the slab scaled to its own lattice, at 510 eV (570 for vdW-DF2). The free adsorbate is in a box, at Γ with 0.01 eV of smearing. The DFT code's cutoffs are the middle of a smooth edge, and its single points have its search for lower electronic states. The slab's runs have no spin, and that with the adsorbate was tested for a magnetic state.", "slab": "The slab was cut from the bulk crystal, with 4 atomic layers. The lowest 2 are held at the bulk's places. Its cell has 64 Ru and 16 H, and one adsorbate on one side, which is 0.99 per nm².", "search": "The learned potential PET-MAD with D3 and another learned potential proposed poses from 128 starts and 8 further moves. DFT took a few steps in 6 trials, and went on to relax 3. The search didn't look for reactions with the surface or for sites beneath it, which may lie lower. Starts were put in contact, so a barrier may lie between the gas and a structure here.", "known_errors": "This sort of face wasn't checked against measurements. On others r²SCAN+rVV10 mostly bound small adsorbates too strongly, with mean errors of 23% for atoms, radicals and CO on bare metals, 31% for other molecules there and 41% on bare conducting compounds. Against the RPA on its own structures, on Cu, Ru, Mo and TiN, r²SCAN+rVV10 bound molecules more strongly by 0.42 eV on average (44%, in 38 cases), and atoms and radicals by 0.45 eV (12%, in 17). rev-vdW-DF2 did so by 21% and 13%. In 70 random cases, two searches that were at least as thorough as this one differed by over 0.05 eV in five (by up to 1.2 eV, or about 50%), and in a sixth only one of them found a minimum with the molecule whole. So a lower structure is missed in a few per cent or more. In 25 cases, 1.3 to 2 times the area moved the energy by 0.02 eV on average (1%), and 0.19 at most. On ten metallic faces two more held layers moved CO's and O's energies by 0.06 eV on average (2%), and by 0.13 at most.", "adsorption_energy_eV": {"r²SCAN+rVV10": -3.86, "rev-vdW-DF2": -4.15, "vdW-DF2": -3.77, "RPBE": -3.49}, "the_same_from_half_of_O2_eV": {"r²SCAN+rVV10": -1.03, "rev-vdW-DF2": -1.07, "vdW-DF2": -1.07, "RPBE": -0.59}, "lower_product_from_another_start": {"about": "So in r²SCAN+rVV10 the whole adsorbate is at best metastable. The barrier to this wasn't calculated and may be high, and other products may lie lower.", "binding": "It has become OH (with H from the slab, bonded to the surface's Ru). Within the slab 3 Ru–H bonds opened.", "energy_from_the_same_zero_eV": {"r²SCAN+rVV10": -4.9, "rev-vdW-DF2": -5.06, "vdW-DF2": -4.73, "RPBE": -4.43}}, "in_r²SCAN+rVV10": {"geometry": {"about": "A bond here is a distance within 0.4 Å of the sum of two covalent radii, or 0.3 Å with H.", "binding": "It is bonded to 3 Ru of the surface, in a hollow with an atom of the next layer beneath it. Within the slab 6 Ru–H bonds opened.", "bonds_to_the_surface": {"adsorbate O to surface Ru (which had 3 H among its neighbours)": {"ang": [1.98, 1.99, 1.99], "bond_index_ICOBI": [0.49, 0.48, 0.48]}}, "height_of_its_lowest_O_over_the_outermost_Ru_ang": 1.21, "largest_move_in_the_slab_but_for_H_ang": {"Ru": 0.05}, "shortest_distance_to_its_periodic_images_ang": 10.79}, "parts_of_the_energy_eV": {"straining_the_slab": 1.63, "joining_the_two_in_those_shapes": -5.49}, "rVV10's_term_within_the_whole_eV": -0.12, "bader_charges_e": {"net_on_the_adsorbate's_atoms": -0.86, "at_its_closest_bonds_before_and_after": {"surface Ru (which had 3 H among its neighbours)": [0.21, 0.37]}}, "work_function_clean_and_covered_eV": [5.08, 5.2], "d_band_centre_of_the_clean_site_from_the_fermi_level_eV": {"Ru": -1.82}, "moments_muB": {"free_adsorbate": 2.0, "clean_slab": 0.0, "slab_with_the_adsorbate": 0.0, "of_which_on_the_adsorbate_by_hirshfeld": 0.0}, "vibrations": {"about": "Harmonic and unscaled. The slab is fixed but for atoms bonded to the adsorbate (unless 6.5 or more times as heavy as their partner), so some modes are partly the slab's. The zero-point change is with all of it fixed. The adsorbed list has only modes with over 12% of their kinetic energy on the adsorbate. Modes against the surface are rough, and those under 100 cm⁻¹ aren't listed.", "adsorbed_per_cm": [527], "change_of_zero_point_energy_on_adsorption_eV": 0.08}, "other_relaxed_structures": [{"binding": "It is bonded to 3 Ru of the surface, in a hollow with an atom of the next layer beneath it. Within the slab 4 Ru–H bonds opened.", "closest_bonds": ["adsorbate O to surface Ru (which had 3 H among its neighbours), 1.97 Å", "adsorbate O to surface Ru (which had 3 H among its neighbours), 1.98 Å"], "energy_from_the_same_zero_eV": -3.75}], "structure": {"about": "In Å, from the slab's nearest atom, with z along the outward normal.", "cell_ang": [[10.788, 0.0, 0.0], [-5.394, 9.343, 0.0], [0.0, 0.0, 24.0]], "adsorbate": ["O -1.36 0.79 1.20"], "nearest_atoms_of_the_slab": ["Ru 0.00 0.00 0.00", "Ru -2.74 0.01 -0.01", "Ru -1.38 2.37 -0.01", "H -3.55 2.05 1.51", "H 0.83 2.05 1.52", "H -1.36 -1.74 1.52", "H -1.37 3.92 1.05", "H -4.08 -0.77 1.05", "H 1.35 -0.78 1.05", "Ru 1.33 2.35 0.03", "Ru -1.37 -2.32 0.03", "Ru -4.07 2.35 0.02", "Ru -1.37 0.79 -2.17"]}}, "as_the_other_functionals_relaxed_it": {"rev-vdW-DF2": {"lattice_longer_by_percent": 0.5, "bond_from_its_O_to_Ru_ang": 1.99}, "vdW-DF2": {"lattice_longer_by_percent": 3.6, "bond_from_its_O_to_Ru_ang": 2.02}, "RPBE": {"lattice_longer_by_percent": 1.4, "bond_from_its_O_to_Ru_ang": 2.0}}, "orbital_levels_from_the_vacuum_eV": {"about": "An empty level within 1.2 eV of the vacuum is left out.", "r²SCAN+rVV10": {"free_adsorbate": {"highest_filled": -7.89, "lowest_empty": -5.43}}}, "runs_below": "They are those on the slab with its adsorbate, and any that ran out of memory. The references' had like inputs, and are left out with their warnings. The first steps were stopped after six on purpose, which the DFT code can call a failure.", "run_times": ["relaxations with a learned potential, and not DFT (81 atoms): 9 s on one shared H100.", "search for poses with the learned potential PET-MAD-S 1.6.0 and D3 (81 atoms): 606 s on 16 vCPUs (AMD EPYC).", "r²SCAN+rVV10 first steps from several poses in the DFT code, 2 runs (81 atoms): 231 to 509 s each on 8 vCPUs (AMD EPYC).", "r²SCAN+rVV10 forces at displaced structures, for vibrations, in the DFT code (81 atoms): 1,414 s on 8 vCPUs (AMD EPYC).", "r²SCAN+rVV10 single point (81 atoms): 1,152 s on 16 vCPUs (AMD EPYC).", "r²SCAN+rVV10 single point, 2 runs (81 atoms): 417 to 420 s each on 8 vCPUs (AMD EPYC).", "rev-vdW-DF2 relaxation, 2 runs (81 atoms): 65 to 124 s each on 8 vCPUs (AMD EPYC).", "rev-vdW-DF2 single point, 2 runs (81 atoms): 107 to 124 s each on 8 vCPUs (AMD EPYC).", "vdW-DF2 relaxation, 2 runs (81 atoms): 141 to 167 s each on 8 vCPUs (AMD EPYC).", "vdW-DF2 single point, 2 runs (81 atoms): 95 to 104 s each on 8 vCPUs (AMD EPYC).", "RPBE relaxation, 2 runs (81 atoms): 91 s each on 8 vCPUs (AMD EPYC).", "RPBE single point, 2 runs (81 atoms): 84 to 115 s each on 8 vCPUs (AMD EPYC)."]}